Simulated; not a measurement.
{"formula": "KLiZrCl6", "space_group": "P-31c", "property": "Bader charges", "method": {"name": "r²SCAN+rVV10, with Bader's analysis of the density", "program": "our DFT code", "known_error": "In our tests on over 100 crystals, our DFT code's and VASP's mean charges of an element differed by 0.01 e in the median, and by about 0.3 e at most, in perchlorates, where our DFT code's match a calculation with all the electrons."}, "notes": ["A Bader charge is not an oxidation state: in a salt it's usually smaller, and in an alloy it also counts how the atoms share the space.", "Our own script averages the atoms' charges, and gives any maximum of the density on a bond between two like atoms of a non-metal or metalloid to those atoms.", "The remaining notes are on the crystal's structure and ground state.", "The gap of a halide in r²SCAN+rVV10 is typically 25 to 35% too narrow, by our tests."], "values": {"mean_charges_e": {"K": 0.88, "Li": 0.91, "Zr": 2.47, "Cl": -0.71}, "mean_basin_volumes_Å3": {"K": 21.6, "Li": 3.6, "Zr": 11.6, "Cl": 33.9}}, "structure": {"cell": {"a": 6.526, "c": 13.316}, "sites": [["K", "2b", 0, 0, 0], ["Li", "2c", "1/3", "2/3", 0.25], ["Zr", "2d", "2/3", "1/3", 0.25], ["Cl", "12i", 0.0082, 0.3756, 0.6425]], "relaxed_in": "r²SCAN+rVV10", "starting_structure": "a calculated one from the Alexandria database"}, "ground_state": {"method": "r²SCAN+rVV10", "program": "our DFT code", "energy_above_hull_meV_per_atom": 15, "magnetic_order": "none"}, "notes_on_the_results": {"notes": ["The basins leave out 2% of the cell, where the density is under 0.001 electrons per bohr³."]}, "run_times": {"this_property": ["Our DFT code, r²SCAN+rVV10 single point with Bader charges (18 atoms, 108 k-points): 12 s on 16 vCPUs (Intel Xeon)."]}}